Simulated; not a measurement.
{"formula": "Rb2PbO3", "space_group": "Pnma", "property": "point defect", "of": {"defect": "Ba on Rb's site"}, "method": {"name": "r²SCAN supercell at one k-point, searched from several starting structures in PBEsol, corrected for its size, and set against HSE06's band edges", "program": "VASP 6.6.1, with our DFT code for the band edges and the permittivity, and pydefect 0.10.1 for the correction"}, "notes": ["Charges from +1 to −1 were calculated, in a supercell of 48 atoms whose images lie 9.6 Å apart. There, at one mean-value k-point, away from Γ, VASP relaxed ten defect structures with PBEsol, and then, with r²SCAN, the best at each charge that the defect held. A relaxation stops, often at its first step in the second functional, once it is predicted to gain under 4 meV more in the first or 8 meV in the second, and that gain is counted. One that runs out of steps may have up to 50 meV left. The size correction (after Kumagai and Oba) uses a static permittivity of 7.5 to 12.8 by axis.", "Only the nearest neighbours are listed, so longer bonds may be left out. In such a compound of Pb, HSE06's gap may be too wide as well as too narrow, and the levels' depths err with it. The edges' error also passes into the formation energies of charged states, and of those with a shallow or localised carrier.", "The remaining notes are on the crystal's structure and ground state.", "The gap in r²SCAN is typically 20 to 30% too narrow, by our tests."], "caution": "Some of these results are doubtful; see the notes after them.", "values": {"host_band_gap_eV": 2.74, "stable_charges": [1, 0], "further_charges_may_be_stable": true, "transition_levels": [{"charges": "+1/0", "above_valence_band_eV": null, "below_conduction_band_eV": null}], "formation_energy_with_fermi_level_at_valence_band_top_eV": {"+1": -1.61, "0": null}, "formation_energy_with_fermi_level_in_mid_gap_eV": -0.24, "growth_for_these_energies": {"favours_the_defect": "most", "chemical_potentials_from_elements_at_0_K_eV": {"Ba": -4.62, "Rb": -1.49}, "in_equilibrium_with": ["solid Rb₄PbO₄ from the Materials Project", "solid Ba₂PbO₄ from the Materials Project", "solid Rb₂Pb₂O₃ from the Materials Project"]}}, "structure": {"cell": {"a": 6.061, "b": 10.911, "c": 7.392}, "sites": [["Rb", "8d", 0.2346, 0.087, 0.1076], ["Pb", "4c", 0.2657, 0.25, 0.6571], ["O", "4c", 0.3376, 0.25, 0.3885], ["O", "8d", 0.0068, 0.1201, 0.7289]], "relaxed_in": "r²SCAN", "starting_structure": "a measured one from the Crystallography Open Database"}, "ground_state": {"method": "r²SCAN", "program": "our DFT code", "energy_above_hull_meV_per_atom": 0, "magnetic_order": "none"}, "notes_on_the_results": {"notes": ["Aligned by the mean electrostatic potential, HSE06's valence-band top lies 0.64 eV below r²SCAN's, and its conduction-band bottom 0.24 eV above r²SCAN's, whose gap is 1.85 eV with the supercell's settings. These values leave out spin–orbit coupling, which hardly changes the ground state's gap. Unless it is said below, a deep level stays put while those edges move, so its depth changes by that edge's shift.", "The level (+1/0) isn't settled: at a charge of 0, the search for a trapped electron found only one that has at most a quarter of its orbital on any one atom, and whose depth this method can't give. Such a carrier can still be a small polaron that one atom shares with its neighbours. By r²SCAN or r²SCAN+rVV10, with the self-interaction taken out, most that we examined had over two thirds of their orbital on seven atoms. It isn't known whether the defect can turn negative.", "At a charge of +1, it has 6 O at 2.59 to 2.97 Å, where Rb had 6 O at 2.80 to 3.14 Å.", "At a charge of −1 the extra electrons spread widely from each of the search's usual starting structures that settled in PBEsol, whose conduction band lies too low. So four distorted starting structures were relaxed again at a k-point where that band lies 0.46 eV higher. None gave a settled structure with those electrons localised in the gap. A DX centre isn't ruled out.", "These further numbers aren't settled. At a charge of 0 the search for a trapped electron found one that is bound by 0.55 eV, but only 22% of it lies on its leading atom. The distortion that traps the electron costs 0.86 eV, so that its light would peak at 1.33 eV.", "These numbers aren't settled, and are only for information. With the Fermi level at the valence-band top, the formation energy came out at 1.04 eV or less at a charge of 0. A bound isn't a run's energy, but that of the next charge with a weakly bound carrier added.", "O₂ is taken as no richer than at 1000 K and 1 bar, and all else is at 0 K. With the Fermi level less than 1.61 eV above the valence-band top its energy is below zero, so it would form until it had pushed the Fermi level back."], "on_the_method": {"known_error": "Twenty donors' levels were 0.15 eV from measured ones on average, but the seven deeper than 0.1 eV were 0.4 off and the worst 1.4; formation energies were 0.5 eV off for Schottky and Frenkel pairs, nearly all in halides, and a like calculation of neutral oxygen vacancies was 0.8 eV off."}}, "run_times": {"this_property": ["Our DFT code, r²SCAN single point (24 atoms, 24 k-points): 15 s on 4 vCPUs (Intel Xeon).", "Our DFT code, HSE06 single point with band energies (24 atoms, 24 k-points, bands at 1 k-point): 97 s on 16 vCPUs (AMD EPYC).", "Our DFT code, r²SCAN single point with band energies (24 atoms, 54 k-points, bands at 4 k-points): 31 s on 4 vCPUs (Intel Xeon).", "Our DFT code, r²SCAN DFPT Γ-point phonons, permittivity and Born charges with their ground state (24 atoms, 36 k-points, further k-points of its own for the field's response): 3.9 min on 16 vCPUs (Intel Xeon).", "pydefect, finite-size charge corrections, 16 runs: 3 to 6 s each on 4 vCPUs, summing to 61 s.", "Its runs, timed or not, include those on the perfect crystal, and any on an element, but not those behind its hull of competing phases."]}}